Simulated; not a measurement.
{"formula": "LiRh2Ga", "space_group": "Fm-3m", "property": "orbital make-up of the electronic states", "method": {"name": "r²SCAN, with Löwdin's projections of the states", "program": "our DFT code", "known_error": "In our tests on 61 crystals, our DFT code and VASP agreed within 0.05 eV on a centre and 1 point on a share nine times in ten, but another choice of orbitals often changes a share by 10 to 60% of itself, and typically moves a centre by 0.1 eV, or by 0.3 for an early metal's d and 0.7 for a metal's p."}, "notes": ["Our DFT code projects the states on free atoms' orbitals, made orthogonal by Löwdin's method, and our own script averages over energy, so counts and shares are approximate.", "A shell's centre is the mean energy of the middle 80% of its filled states, over all its element's atoms, and its marks are the means around their 10% and 90% points. Its count includes its share of the bonds, so a formally empty shell has one too.", "Energies are from the Fermi level, and states are counted down to −12 eV, or −17 for Ga 4s and Ga 4p. A shell may have gaps between its marks, so its centre is a mean and needn't be a level. Weight in a distant band can pull a mark far out, and the centre too.", "Densities of states are of both spins, and are converged to about 5%, except beside narrow peaks and in dips. Those at the Fermi level are averaged over about 0.1 eV, so beside a steep edge they take in its tail.", "The rest of the states lies in shells that aren't named, such as most elements' outer s, or in no orbital, as between the atoms. Most metals' empty p shells aren't projected on, so their neighbours' counts and shares take in part of that weight."], "structure": {"cell": {"a": 5.891}, "sites": [["Li", "4a", 0, 0, 0], ["Rh", "8c", 0.25, 0.25, 0.25], ["Ga", "4b", 0.5, 0.5, 0.5]], "relaxed_in": "r²SCAN", "starting_structure": "a calculated one from the Alexandria database"}, "values": {"filled_shells": {"Rh 4d": {"electrons_per_atom": 8.5, "centre_eV": -1.9, "lower_mark_eV": -3.8, "upper_mark_eV": -0.5}, "Ga 4s": {"electrons_per_atom": 1.1, "centre_eV": -6.88, "lower_mark_eV": -8.0, "upper_mark_eV": -2.8}, "Ga 4p": {"electrons_per_atom": 2.1, "centre_eV": -3.15, "lower_mark_eV": -4.6, "upper_mark_eV": -0.8}}, "states_at_the_fermi_level_per_eV_per_atom": 0.52, "mean_states_per_eV_per_atom_in_ranges_from_the_fermi_level": {"−1.5 to 0 eV": 1.34, "−0.3 to 0 eV": 0.95, "0 to 0.3 eV": 0.4, "0 to 1.5 eV": 0.25}, "shares_at_the_fermi_level_percent": {"Rh 4d": 71, "Ga 4p": 16, "Ga 4s": 3, "the rest": 9}, "states_at_the_fermi_level_per_eV_per_atom_of_its_element": {"Rh 4d": 0.73, "Ga 4s": 0.07, "Ga 4p": 0.33}}, "ground_state": {"method": "r²SCAN", "program": "our DFT code", "energy_above_hull_meV_per_atom": 9, "magnetic_order": "none"}, "notes_on_the_results": {"notes": ["Within 1.5 eV of the Fermi level the density of states, per eV and atom and averaged over about 0.1 eV, is highest (1.79) at −0.80 eV. It stays above half of that from −1.88 to −0.12 eV, which reaches beyond those 1.5 eV. Within 1.5 eV of the Fermi level it is lowest (0.12) at +1.25 eV."]}, "run_times": {"this_property": ["Our DFT code, r²SCAN single point with density of states (4 atoms, 10×10×10 k-mesh, 19×19×19 k-mesh for the density of states): 15 s on 4 vCPUs (Intel Xeon)."]}}